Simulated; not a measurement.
{"material": "amorphous Hf₀.₇Al₀.₃O₁.₈₅ on GaN", "family": "amorphous insulators on GaN and silicon carbide", "design": {"channel": "GaN", "host": "Hf", "guest": "Al", "share": 0.3, "nitrogen": 0}, "what": "one periodic stack of amorphous Hf₀.₇Al₀.₃O₁.₈₅ and GaN(0001), with two interfaces", "formula": "Al12Ga120Hf28H18N120O83", "method": "Quenched from the melt with the learned potential PET-MAD, and partly relaxed in r²SCAN with the channel's inner planes held. The barriers use this stack's line-up, HSE06 edges for the channel, and dielectric-dependent PBE0 edges for the vibrating glass. The channel is two mirrored halves, whose backs are capped with hydrogen and face each other across a gap.", "check_against_measurements": {"summary": "Barriers for holes were compared with 18 photoemission values from three groups, mostly of simple oxides on GaN. A change of insulator within one group's values was 0.63 eV off, against 1.03 eV for predicting no change, but among the metal oxides alone it was hardly better than predicting no change. Barriers for electrons failed the same check (1.6 eV off, no better than no change), and oxynitrides, the interface's own dipole and the other properties are unchecked.", "properties": {"barrier for holes": {"bar": "missed, with an error in a change of 0.63 eV, where 0.5 was allowed and predicting no change gives 1.03", "least_change_taken_as_resolved": "0.65 eV"}}, "failed": {"barrier for electrons": "an error in a change of 1.63 eV, against a bar of 0.50 and 1.60 for predicting no change"}}, "caveats": ["The hybrid's gaps of these glasses can miss those of real films by about 2 eV either way. Silica's is 9.9 eV against a measured 8.9 (Afanas'ev and Stesmans, 2000), and MgO's barriers on GaN are 2.3 eV for holes and 0.1 for electrons, against a measured 1.2 and 2.8 (Supardan and colleagues, 2019)."], "caution": "Some of these results are doubtful; see the notes after them.", "against_photoemission": "This very pair wasn't compared. In the check's HfO₂ on GaN, the barrier for holes is 0.31 eV above the median of 2 series of measurements (whose values span 1.3 eV). This design may miss by another amount.", "quench_ps": 14.1, "barriers_ev": {"electrons": 2.64, "holes": 0.582}, "r2scan_gap_at_one_k_point_ev": 2.181, "largest_force_left_ev_angstrom": 0.075, "structure_from_learned_potential": {"lattice_angstrom": [[9.567, 5.524, 0.0], [-9.567, 5.524, 0.0], [0.0, 0.0, 45.442]], "sites_fractional": [["Ga", 0.9952, 0.4979, 0.6164], ["Ga", 0.1651, 0.8339, 0.6167], ["Ga", 0.0003, 0.0022, 0.6193], ["Ga", 0.1558, 0.3298, 0.6137], ["Ga", 0.3303, 0.6679, 0.613], ["Ga", 0.335, 0.1666, 0.617], ["Ga", 0.4925, 0.499, 0.6143], ["Ga", 0.6641, 0.8329, 0.6182], ["Ga", 0.497, 0.9994, 0.6183], ["Ga", 0.6636, 0.3406, 0.6193], ["Ga", 0.8325, 0.6676, 0.6188], ["Ga", 0.8253, 0.1652, 0.6164], ["N", 0.1601, 0.6656, 0.6022], ["N", 0.3322, 0.9994, 0.6033], ["N", 0.1662, 0.1659, 0.6037], ["N", 0.3254, 0.4974, 0.6009], ["N", 0.4998, 0.8359, 0.6028], ["N", 0.4972, 0.3334, 0.6028], ["N", 0.6648, 0.6664, 0.6042], ["N", 0.8336, 0.0004, 0.6041], ["N", 0.6596, 0.1701, 0.6043], ["N", 0.8308, 0.5017, 0.6034], ["N", 0.9979, 0.8355, 0.6041], ["N", 0.9902, 0.3309, 0.6017], ["Ga", 0.165, 0.6664, 0.5596], ["Ga", 0.3336, 0.9998, 0.5603], ["Ga", 0.1665, 0.1656, 0.5603], ["Ga", 0.3325, 0.4995, 0.5588], ["Ga", 0.501, 0.8347, 0.56], ["Ga", 0.5002, 0.3328, 0.56], ["Ga", 0.6674, 0.6674, 0.5606], ["Ga", 0.834, 0.0, 0.5608], ["Ga", 0.6654, 0.1676, 0.5608], ["Ga", 0.8326, 0.5001, 0.5606], ["Ga", 0.9995, 0.8337, 0.5608], ["Ga", 0.9982, 0.3332, 0.5593], ["N", 0.0, 0.5, 0.5462], ["N", 0.1667, 0.8333, 0.5462], ["N", 0.0, 0.0, 0.5462], ["N", 0.1667, 0.3333, 0.5462], ["N", 0.3333, 0.6667, 0.5462], ["N", 0.3333, 0.1667, 0.5462], ["N", 0.5, 0.5, 0.5462], ["N", 0.6667, 0.8333, 0.5462], ["N", 0.5, 0.0, 0.5462], ["N", 0.6667, 0.3333, 0.5462], ["N", 0.8333, 0.6667, 0.5462], ["N", 0.8333, 0.1667, 0.5462], ["Ga", 0.0, 0.5, 0.5031], ["Ga", 0.1667, 0.8333, 0.5031], ["Ga", 0.0, 0.0, 0.5031], ["Ga", 0.1667, 0.3333, 0.5031], ["Ga", 0.3333, 0.6667, 0.5031], ["Ga", 0.3333, 0.1667, 0.5031], ["Ga", 0.5, 0.5, 0.5031], ["Ga", 0.6667, 0.8333, 0.5031], ["Ga", 0.5, 0.0, 0.5031], ["Ga", 0.6667, 0.3333, 0.5031], ["Ga", 0.8333, 0.6667, 0.5031], ["Ga", 0.8333, 0.1667, 0.5031], ["N", 0.1667, 0.6667, 0.489], ["N", 0.3333, 1.0, 0.489], ["N", 0.1667, 0.1667, 0.489], ["N", 0.3333, 0.5, 0.489], ["N", 0.5, 0.8333, 0.489], ["N", 0.5, 0.3333, 0.489], ["N", 0.6667, 0.6667, 0.489], ["N", 0.8333, 1.0, 0.489], ["N", 0.6667, 0.1667, 0.489], ["N", 0.8333, 0.5, 0.489], ["N", 0.0, 0.8333, 0.489], ["N", 1.0, 0.3333, 0.489], ["Ga", 0.1667, 0.6667, 0.446], ["Ga", 0.3333, 1.0, 0.446], ["Ga", 0.1667, 0.1667, 0.446], ["Ga", 0.3333, 0.5, 0.446], ["Ga", 0.5, 0.8333, 0.446], ["Ga", 0.5, 0.3333, 0.446], ["Ga", 0.6667, 0.6667, 0.446], ["Ga", 0.8333, 1.0, 0.446], ["Ga", 0.6667, 0.1667, 0.446], ["Ga", 0.8333, 0.5, 0.446], ["Ga", 0.0, 0.8333, 0.446], ["Ga", 1.0, 0.3333, 0.446], ["N", 0.0, 0.5, 0.4319], ["N", 0.1667, 0.8333, 0.4319], ["N", 0.0, 0.0, 0.4319], ["N", 0.1667, 0.3333, 0.4319], ["N", 0.3333, 0.6667, 0.4319], ["N", 0.3333, 0.1667, 0.4319], ["N", 0.5, 0.5, 0.4319], ["N", 0.6667, 0.8333, 0.4319], ["N", 0.5, 0.0, 0.4319], ["N", 0.6667, 0.3333, 0.4319], ["N", 0.8333, 0.6667, 0.4319], ["N", 0.8333, 0.1667, 0.4319], ["Ga", 0.0, 0.5, 0.3888], ["Ga", 0.1667, 0.8333, 0.3888], ["Ga", 0.0, 0.0, 0.3888], ["Ga", 0.1667, 0.3333, 0.3888], ["Ga", 0.3333, 0.6667, 0.3888], ["Ga", 0.3333, 0.1667, 0.3888], ["Ga", 0.5, 0.5, 0.3888], ["Ga", 0.6667, 0.8333, 0.3888], ["Ga", 0.5, 0.0, 0.3888], ["Ga", 0.6667, 0.3333, 0.3888], ["Ga", 0.8333, 0.6667, 0.3888], ["Ga", 0.8333, 0.1667, 0.3888], ["N", 0.1667, 0.6667, 0.3747], ["N", 0.3333, 1.0, 0.3747], ["N", 0.1667, 0.1667, 0.3747], ["N", 0.3333, 0.5, 0.3747], ["N", 0.5, 0.8333, 0.3747], ["N", 0.5, 0.3333, 0.3747], ["N", 0.6667, 0.6667, 0.3747], ["N", 0.8333, 1.0, 0.3747], ["N", 0.6667, 0.1667, 0.3747], ["N", 0.8333, 0.5, 0.3747], ["N", 0.0, 0.8333, 0.3747], ["N", 1.0, 0.3333, 0.3747], ["H", 0.3333, 1.0, 0.3523], ["H", 0.1667, 0.1667, 0.3523], ["H", 0.3333, 0.5, 0.3523], ["H", 0.5, 0.8333, 0.3523], ["H", 0.6667, 0.6667, 0.3523], ["H", 0.6667, 0.1667, 0.3523], ["H", 0.8333, 0.5, 0.3523], ["H", 0.0, 0.8333, 0.3523], ["H", 1.0, 0.3333, 0.3523], ["Ga", 0.9983, 0.493, 0.9998], ["Ga", 0.1658, 0.8286, 0.0012], ["Ga", 0.9972, 0.9924, 1.0], ["Ga", 0.1611, 0.3229, 0.0002], ["Ga", 0.3299, 0.6615, 0.0002], ["Ga", 0.3278, 0.1642, 0.0007], ["Ga", 0.4985, 0.4966, 0.0024], ["Ga", 0.6644, 0.8301, 0.0016], ["Ga", 0.5018, 0.9991, 0.0003], ["Ga", 0.6648, 0.3335, 0.9983], ["Ga", 0.8363, 0.6656, 0.0002], ["Ga", 0.8306, 0.16, 0.9996], ["N", 0.1646, 0.6605, 0.0143], ["N", 0.3341, 0.9986, 0.0137], ["N", 0.1616, 0.1591, 0.0153], ["N", 0.3279, 0.4935, 0.0139], ["N", 0.4958, 0.8296, 0.0146], ["N", 0.4965, 0.3286, 0.0143], ["N", 0.6685, 0.6652, 0.0147], ["N", 0.832, 0.9951, 0.0142], ["N", 0.6671, 0.1678, 0.0134], ["N", 0.8338, 0.4975, 0.0135], ["N", 0.0, 0.8293, 0.0148], ["N", 0.9959, 0.3263, 0.0141], ["Ga", 0.1664, 0.6656, 0.0572], ["Ga", 0.3337, 0.0, 0.057], ["Ga", 0.1661, 0.1657, 0.0575], ["Ga", 0.3321, 0.499, 0.0572], ["Ga", 0.4992, 0.8329, 0.0574], ["Ga", 0.4999, 0.3323, 0.0572], ["Ga", 0.6677, 0.667, 0.0575], ["Ga", 0.8338, 0.9999, 0.0572], ["Ga", 0.6672, 0.1675, 0.0567], ["Ga", 0.8336, 0.4996, 0.0567], ["Ga", 0.9999, 0.833, 0.0574], ["Ga", 0.9995, 0.3324, 0.057], ["N", 0.0, 0.5, 0.0712], ["N", 0.1667, 0.8333, 0.0712], ["N", 0.0, 0.0, 0.0712], ["N", 0.1667, 0.3333, 0.0712], ["N", 0.3333, 0.6667, 0.0712], ["N", 0.3333, 0.1667, 0.0712], ["N", 0.5, 0.5, 0.0712], ["N", 0.6667, 0.8333, 0.0712], ["N", 0.5, 0.0, 0.0712], ["N", 0.6667, 0.3333, 0.0712], ["N", 0.8333, 0.6667, 0.0712], ["N", 0.8333, 0.1667, 0.0712], ["Ga", 0.0, 0.5, 0.1143], ["Ga", 0.1667, 0.8333, 0.1143], ["Ga", 0.0, 0.0, 0.1143], ["Ga", 0.1667, 0.3333, 0.1143], ["Ga", 0.3333, 0.6667, 0.1143], ["Ga", 0.3333, 0.1667, 0.1143], ["Ga", 0.5, 0.5, 0.1143], ["Ga", 0.6667, 0.8333, 0.1143], ["Ga", 0.5, 0.0, 0.1143], ["Ga", 0.6667, 0.3333, 0.1143], ["Ga", 0.8333, 0.6667, 0.1143], ["Ga", 0.8333, 0.1667, 0.1143], ["N", 0.1667, 0.6667, 0.1284], ["N", 0.3333, 1.0, 0.1284], ["N", 0.1667, 0.1667, 0.1284], ["N", 0.3333, 0.5, 0.1284], ["N", 0.5, 0.8333, 0.1284], ["N", 0.5, 0.3333, 0.1284], ["N", 0.6667, 0.6667, 0.1284], ["N", 0.8333, 1.0, 0.1284], ["N", 0.6667, 0.1667, 0.1284], ["N", 0.8333, 0.5, 0.1284], ["N", 0.0, 0.8333, 0.1284], ["N", 1.0, 0.3333, 0.1284], ["Ga", 0.1667, 0.6667, 0.1715], ["Ga", 0.3333, 1.0, 0.1715], ["Ga", 0.1667, 0.1667, 0.1715], ["Ga", 0.3333, 0.5, 0.1715], ["Ga", 0.5, 0.8333, 0.1715], ["Ga", 0.5, 0.3333, 0.1715], ["Ga", 0.6667, 0.6667, 0.1715], ["Ga", 0.8333, 1.0, 0.1715], ["Ga", 0.6667, 0.1667, 0.1715], ["Ga", 0.8333, 0.5, 0.1715], ["Ga", 0.0, 0.8333, 0.1715], ["Ga", 1.0, 0.3333, 0.1715], ["N", 0.0, 0.5, 0.1855], ["N", 0.1667, 0.8333, 0.1855], ["N", 0.0, 0.0, 0.1855], ["N", 0.1667, 0.3333, 0.1855], ["N", 0.3333, 0.6667, 0.1855], ["N", 0.3333, 0.1667, 0.1855], ["N", 0.5, 0.5, 0.1855], ["N", 0.6667, 0.8333, 0.1855], ["N", 0.5, 0.0, 0.1855], ["N", 0.6667, 0.3333, 0.1855], ["N", 0.8333, 0.6667, 0.1855], ["N", 0.8333, 0.1667, 0.1855], ["Ga", 0.0, 0.5, 0.2286], ["Ga", 0.1667, 0.8333, 0.2286], ["Ga", 0.0, 0.0, 0.2286], ["Ga", 0.1667, 0.3333, 0.2286], ["Ga", 0.3333, 0.6667, 0.2286], ["Ga", 0.3333, 0.1667, 0.2286], ["Ga", 0.5, 0.5, 0.2286], ["Ga", 0.6667, 0.8333, 0.2286], ["Ga", 0.5, 0.0, 0.2286], ["Ga", 0.6667, 0.3333, 0.2286], ["Ga", 0.8333, 0.6667, 0.2286], ["Ga", 0.8333, 0.1667, 0.2286], ["N", 0.1667, 0.6667, 0.2427], ["N", 0.3333, 1.0, 0.2427], ["N", 0.1667, 0.1667, 0.2427], ["N", 0.3333, 0.5, 0.2427], ["N", 0.5, 0.8333, 0.2427], ["N", 0.5, 0.3333, 0.2427], ["N", 0.6667, 0.6667, 0.2427], ["N", 0.8333, 1.0, 0.2427], ["N", 0.6667, 0.1667, 0.2427], ["N", 0.8333, 0.5, 0.2427], ["N", 0.0, 0.8333, 0.2427], ["N", 1.0, 0.3333, 0.2427], ["H", 0.3333, 1.0, 0.2651], ["H", 0.1667, 0.1667, 0.2651], ["H", 0.3333, 0.5, 0.2651], ["H", 0.5, 0.8333, 0.2651], ["H", 0.6667, 0.6667, 0.2651], ["H", 0.6667, 0.1667, 0.2651], ["H", 0.8333, 0.5, 0.2651], ["H", 0.0, 0.8333, 0.2651], ["H", 1.0, 0.3333, 0.2651], ["O", 0.0837, 0.1045, 0.8153], ["O", 0.8298, 0.3591, 0.7026], ["Hf", 0.7901, 0.5404, 0.8564], ["O", 0.7126, 0.5068, 0.897], ["O", 0.0009, 0.6538, 0.7], ["Hf", 0.6628, 0.3007, 0.7311], ["Hf", 0.2287, 0.519, 0.7871], ["O", 0.0706, 0.3049, 0.7912], ["O", 0.3925, 0.9316, 0.7643], ["O", 0.3017, 0.8204, 0.7097], ["Hf", 0.6857, 0.7738, 0.8867], ["O", 0.6249, 0.6728, 0.7678], ["O", 0.0478, 0.9596, 0.862], ["O", 0.8357, 0.2262, 0.9062], ["Hf", 0.9626, 0.3025, 0.6848], ["Hf", 0.449, 0.1681, 0.8623], ["Al", 0.9813, 0.8265, 0.935], ["Hf", 0.5095, 0.4047, 0.6876], ["O", 0.1275, 0.2694, 0.9611], ["O", 0.0348, 0.0116, 0.6606], ["O", 0.3077, 0.6406, 0.6528], ["O", 0.4587, 0.1536, 0.9067], ["O", 0.3195, 0.9583, 0.8621], ["O", 0.6599, 0.3721, 0.9594], ["O", 0.8602, 0.7822, 0.7213], ["O", 0.1694, 0.3729, 0.8548], ["Al", 0.8346, 0.5106, 0.6805], ["O", 0.8918, 0.7425, 0.7872], ["Hf", 0.449, 0.8748, 0.8769], ["O", 0.8185, 0.081, 0.7647], ["O", 0.3964, 0.5922, 0.8106], ["O", 0.1566, 0.8816, 0.8013], ["Hf", 0.9891, 0.8279, 0.6894], ["O", 0.6287, 0.4021, 0.765], ["Hf", 0.6061, 0.9872, 0.7579], ["O", 0.1817, 0.8293, 0.6574], ["O", 0.5842, 0.0716, 0.8654], ["O", 0.8463, 0.6788, 0.9586], ["O", 0.8092, 0.1652, 0.6568], ["O", 0.3277, 0.1444, 0.7706], ["O", 0.8967, 0.5441, 0.7579], ["Hf", 0.1147, 0.1793, 0.8659], ["O", 0.8167, 0.9173, 0.8144], ["Hf", 0.1279, 0.8412, 0.8777], ["Al", 0.293, 0.483, 0.6674], ["Al", 0.4966, 0.6684, 0.9466], ["O", 0.3365, 0.655, 0.958], ["O", 0.3327, 0.8441, 0.9157], ["O", 0.8525, 0.8159, 0.9088], ["O", 0.3086, 0.2237, 0.8609], ["Hf", 0.353, 0.0205, 0.9363], ["O", 0.4624, 0.5351, 0.7125], ["O", 0.8586, 0.6745, 0.6593], ["Hf", 0.7822, 0.2237, 0.8648], ["Hf", 0.5998, 0.7403, 0.8133], ["O", 0.5759, 0.885, 0.7942], ["O", 0.3684, 0.6589, 0.751], ["O", 0.6656, 0.3973, 0.6584], ["O", 0.1552, 0.9756, 0.9168], ["Hf", 0.1655, 0.6571, 0.9339], ["O", 0.1316, 0.3353, 0.6544], ["O", 0.0227, 0.4815, 0.9594], ["O", 0.239, 0.7106, 0.8691], ["O", 0.1004, 0.5442, 0.8174], ["Hf", 0.1721, 0.6695, 0.6807], ["Hf", 0.6535, 0.2983, 0.8022], ["Al", 0.2509, 0.4087, 0.7229], ["Hf", 0.9838, 0.8887, 0.8199], ["O", 0.5773, 0.0747, 0.7143], ["O", 0.0048, 0.9728, 0.9595], ["O", 0.8577, 0.092, 0.7033], ["O", 0.3475, 0.1625, 0.6584], ["O", 0.287, 0.3965, 0.7597], ["O", 0.032, 0.7063, 0.9123], ["O", 0.9084, 0.4399, 0.8655], ["Hf", 0.1143, 0.5109, 0.861], ["O", 0.8186, 0.1361, 0.9587], ["O", 0.5151, 0.5315, 0.9626], ["O", 0.55, 0.792, 0.855], ["O", 0.5513, 0.6302, 0.9131], ["O", 0.0589, 0.0776, 0.7496], ["O", 0.6546, 0.1872, 0.7661], ["Hf", 0.6745, 0.5277, 0.9374], ["O", 0.633, 0.8327, 0.961], ["O", 0.1889, 0.998, 0.7017], ["O", 0.6015, 0.855, 0.7236], ["O", 0.276, 0.303, 0.6954], ["Al", 0.6609, 0.9937, 0.9428], ["O", 0.1578, 0.6488, 0.7675], ["Hf", 0.7748, 0.6252, 0.7521], ["O", 0.0564, 0.2998, 0.7241], ["Al", 0.1402, 0.1257, 0.9412], ["O", 0.906, 0.1424, 0.8537], ["O", 0.9864, 0.7148, 0.8449], ["O", 0.4787, 0.2314, 0.7092], ["Al", 0.9444, 0.1277, 0.7373], ["O", 0.084, 0.1899, 0.91], ["O", 0.5196, 0.015, 0.9588], ["Al", 0.5252, 0.6782, 0.7377], ["Hf", 0.6667, 0.9847, 0.6846], ["O", 0.2079, 0.5125, 0.6984], ["O", 0.4626, 0.1306, 0.8156], ["O", 0.1707, 0.8179, 0.961], ["Al", 0.1957, 0.1332, 0.679], ["O", 0.1201, 0.4844, 0.9086], ["O", 0.9854, 0.4908, 0.6584], ["O", 0.8091, 0.4948, 0.813], ["O", 0.2987, 0.1477, 0.9599], ["Al", 0.2977, 0.7691, 0.7472], ["Hf", 0.8986, 0.1341, 0.8078], ["Hf", 0.0039, 0.638, 0.7944], ["O", 0.616, 0.9092, 0.9074], ["Al", 0.3299, 0.0115, 0.7903], ["O", 0.6411, 0.3286, 0.8495], ["Hf", 0.194, 0.2015, 0.7774], ["Hf", 0.3889, 0.0282, 0.6921], ["O", 0.6993, 0.497, 0.7098], ["Hf", 0.9966, 0.3047, 0.9326], ["O", 0.6631, 0.8477, 0.6579], ["O", 0.7815, 0.2237, 0.8171], ["O", 0.4428, 0.4797, 0.6538], ["O", 0.7068, 0.6746, 0.8485], ["O", 0.5007, 0.9981, 0.6599]]}, "structure_after_r2scan": {"lattice_angstrom": [[9.567, 5.524, 0.0], [-9.567, 5.524, 0.0], [0.0, 0.0, 45.442]], "sites_fractional": [["Ga", 0.998, 0.5002, 0.6168], ["Ga", 0.168, 0.8359, 0.6171], ["Ga", 0.0033, 0.0046, 0.6195], ["Ga", 0.1588, 0.3326, 0.6141], ["Ga", 0.3328, 0.6698, 0.6132], ["Ga", 0.3374, 0.1686, 0.6171], ["Ga", 0.4955, 0.501, 0.6144], ["Ga", 0.6666, 0.8351, 0.6185], ["Ga", 0.4996, 0.0014, 0.6185], ["Ga", 0.6666, 0.343, 0.6195], ["Ga", 0.8354, 0.6697, 0.619], ["Ga", 0.8282, 0.1674, 0.6167], ["N", 0.1627, 0.6676, 0.6023], ["N", 0.3347, 0.0014, 0.6033], ["N", 0.1688, 0.1686, 0.6037], ["N", 0.3282, 0.4995, 0.6009], ["N", 0.5022, 0.8378, 0.6029], ["N", 0.4999, 0.3354, 0.6029], ["N", 0.6675, 0.6685, 0.6042], ["N", 0.8362, 0.0026, 0.6042], ["N", 0.6624, 0.1721, 0.6043], ["N", 0.8337, 0.5038, 0.6035], ["N", 0.001, 0.8379, 0.6042], ["N", 0.9929, 0.3332, 0.6019], ["Ga", 0.1651, 0.6666, 0.5598], ["Ga", 0.3339, 0.9999, 0.5604], ["Ga", 0.1668, 0.166, 0.5605], ["Ga", 0.3327, 0.4996, 0.5589], ["Ga", 0.5014, 0.8351, 0.5602], ["Ga", 0.5005, 0.333, 0.5602], ["Ga", 0.6678, 0.6677, 0.5608], ["Ga", 0.8343, 0.0003, 0.561], ["Ga", 0.6656, 0.1678, 0.561], ["Ga", 0.833, 0.5004, 0.5607], ["Ga", 0.9999, 0.834, 0.561], ["Ga", 0.9984, 0.3334, 0.5596], ["N", 0.0, 0.5, 0.5462], ["N", 0.1667, 0.8333, 0.5462], ["N", 0.0, 0.0, 0.5462], ["N", 0.1667, 0.3333, 0.5462], ["N", 0.3333, 0.6667, 0.5462], ["N", 0.3333, 0.1667, 0.5462], ["N", 0.5, 0.5, 0.5462], ["N", 0.6667, 0.8333, 0.5462], ["N", 0.5, 0.0, 0.5462], ["N", 0.6667, 0.3333, 0.5462], ["N", 0.8333, 0.6667, 0.5462], ["N", 0.8333, 0.1667, 0.5462], ["Ga", 0.0, 0.5, 0.5031], ["Ga", 0.1667, 0.8333, 0.5031], ["Ga", 0.0, 0.0, 0.5031], ["Ga", 0.1667, 0.3333, 0.5031], ["Ga", 0.3333, 0.6667, 0.5031], ["Ga", 0.3333, 0.1667, 0.5031], ["Ga", 0.5, 0.5, 0.5031], ["Ga", 0.6667, 0.8333, 0.5031], ["Ga", 0.5, 0.0, 0.5031], ["Ga", 0.6667, 0.3333, 0.5031], ["Ga", 0.8333, 0.6667, 0.5031], ["Ga", 0.8333, 0.1667, 0.5031], ["N", 0.1667, 0.6667, 0.489], ["N", 0.3333, 1.0, 0.489], ["N", 0.1667, 0.1667, 0.489], ["N", 0.3333, 0.5, 0.489], ["N", 0.5, 0.8333, 0.489], ["N", 0.5, 0.3333, 0.489], ["N", 0.6667, 0.6667, 0.489], ["N", 0.8333, 1.0, 0.489], ["N", 0.6667, 0.1667, 0.489], ["N", 0.8333, 0.5, 0.489], ["N", 0.0, 0.8333, 0.489], ["N", 1.0, 0.3333, 0.489], ["Ga", 0.1667, 0.6667, 0.446], ["Ga", 0.3333, 1.0, 0.446], ["Ga", 0.1667, 0.1667, 0.446], ["Ga", 0.3333, 0.5, 0.446], ["Ga", 0.5, 0.8333, 0.446], ["Ga", 0.5, 0.3333, 0.446], ["Ga", 0.6667, 0.6667, 0.446], ["Ga", 0.8333, 1.0, 0.446], ["Ga", 0.6667, 0.1667, 0.446], ["Ga", 0.8333, 0.5, 0.446], ["Ga", 0.0, 0.8333, 0.446], ["Ga", 1.0, 0.3333, 0.446], ["N", 0.0, 0.5, 0.4319], ["N", 0.1667, 0.8333, 0.4319], ["N", 0.0, 0.0, 0.4319], ["N", 0.1667, 0.3333, 0.4319], ["N", 0.3333, 0.6667, 0.4319], ["N", 0.3333, 0.1667, 0.4319], ["N", 0.5, 0.5, 0.4319], ["N", 0.6667, 0.8333, 0.4319], ["N", 0.5, 0.0, 0.4319], ["N", 0.6667, 0.3333, 0.4319], ["N", 0.8333, 0.6667, 0.4319], ["N", 0.8333, 0.1667, 0.4319], ["Ga", 0.0, 0.5, 0.3888], ["Ga", 0.1667, 0.8333, 0.3888], ["Ga", 0.0, 0.0, 0.3888], ["Ga", 0.1667, 0.3333, 0.3888], ["Ga", 0.3333, 0.6667, 0.3888], ["Ga", 0.3333, 0.1667, 0.3888], ["Ga", 0.5, 0.5, 0.3888], ["Ga", 0.6667, 0.8333, 0.3888], ["Ga", 0.5, 0.0, 0.3888], ["Ga", 0.6667, 0.3333, 0.3888], ["Ga", 0.8333, 0.6667, 0.3888], ["Ga", 0.8333, 0.1667, 0.3888], ["N", 0.1667, 0.6667, 0.3747], ["N", 0.3333, 1.0, 0.3747], ["N", 0.1667, 0.1667, 0.3747], ["N", 0.3333, 0.5, 0.3747], ["N", 0.5, 0.8333, 0.3747], ["N", 0.5, 0.3333, 0.3747], ["N", 0.6667, 0.6667, 0.3747], ["N", 0.8333, 1.0, 0.3747], ["N", 0.6667, 0.1667, 0.3747], ["N", 0.8333, 0.5, 0.3747], ["N", 0.0, 0.8333, 0.3747], ["N", 1.0, 0.3333, 0.3747], ["H", 0.3333, 1.0, 0.3523], ["H", 0.1667, 0.1667, 0.3523], ["H", 0.3333, 0.5, 0.3523], ["H", 0.5, 0.8333, 0.3523], ["H", 0.6667, 0.6667, 0.3523], ["H", 0.6667, 0.1667, 0.3523], ["H", 0.8333, 0.5, 0.3523], ["H", 0.0, 0.8333, 0.3523], ["H", 1.0, 0.3333, 0.3523], ["Ga", 0.0013, 0.495, 0.9997], ["Ga", 0.1683, 0.8301, 0.0012], ["Ga", 0.9998, 0.9943, 0.9999], ["Ga", 0.163, 0.3242, 0.0003], ["Ga", 0.3328, 0.6635, 0.9997], ["Ga", 0.3303, 0.1661, 0.0008], ["Ga", 0.5007, 0.4984, 0.0022], ["Ga", 0.6671, 0.8315, 0.0017], ["Ga", 0.5041, 0.0004, 0.0005], ["Ga", 0.6671, 0.3356, 0.9984], ["Ga", 0.8387, 0.6675, 0.9999], ["Ga", 0.8332, 0.1622, 0.9996], ["N", 0.1676, 0.6621, 0.0143], ["N", 0.3365, 0.0003, 0.0137], ["N", 0.1639, 0.1604, 0.0154], ["N", 0.33, 0.4953, 0.0138], ["N", 0.4982, 0.8309, 0.0146], ["N", 0.4987, 0.3307, 0.0143], ["N", 0.6711, 0.6667, 0.0148], ["N", 0.8345, 0.9969, 0.0142], ["N", 0.6693, 0.1695, 0.0135], ["N", 0.8366, 0.4996, 0.0135], ["N", 0.0024, 0.8309, 0.0148], ["N", 0.9982, 0.3281, 0.0142], ["Ga", 0.1667, 0.6657, 0.0571], ["Ga", 0.334, 0.0003, 0.0569], ["Ga", 0.1661, 0.1658, 0.0575], ["Ga", 0.3322, 0.4993, 0.057], ["Ga", 0.4992, 0.833, 0.0573], ["Ga", 0.5, 0.3326, 0.0571], ["Ga", 0.6681, 0.6672, 0.0574], ["Ga", 0.8341, 0.0001, 0.0571], ["Ga", 0.6674, 0.1678, 0.0566], ["Ga", 0.8339, 0.5, 0.0566], ["Ga", 1.0, 0.8331, 0.0573], ["Ga", 0.9996, 0.3326, 0.0569], ["N", 0.0, 0.5, 0.0712], ["N", 0.1667, 0.8333, 0.0712], ["N", 0.0, 0.0, 0.0712], ["N", 0.1667, 0.3333, 0.0712], ["N", 0.3333, 0.6667, 0.0712], ["N", 0.3333, 0.1667, 0.0712], ["N", 0.5, 0.5, 0.0712], ["N", 0.6667, 0.8333, 0.0712], ["N", 0.5, 0.0, 0.0712], ["N", 0.6667, 0.3333, 0.0712], ["N", 0.8333, 0.6667, 0.0712], ["N", 0.8333, 0.1667, 0.0712], ["Ga", 0.0, 0.5, 0.1143], ["Ga", 0.1667, 0.8333, 0.1143], ["Ga", 0.0, 0.0, 0.1143], ["Ga", 0.1667, 0.3333, 0.1143], ["Ga", 0.3333, 0.6667, 0.1143], ["Ga", 0.3333, 0.1667, 0.1143], ["Ga", 0.5, 0.5, 0.1143], ["Ga", 0.6667, 0.8333, 0.1143], ["Ga", 0.5, 0.0, 0.1143], ["Ga", 0.6667, 0.3333, 0.1143], ["Ga", 0.8333, 0.6667, 0.1143], ["Ga", 0.8333, 0.1667, 0.1143], ["N", 0.1667, 0.6667, 0.1284], ["N", 0.3333, 1.0, 0.1284], ["N", 0.1667, 0.1667, 0.1284], ["N", 0.3333, 0.5, 0.1284], ["N", 0.5, 0.8333, 0.1284], ["N", 0.5, 0.3333, 0.1284], ["N", 0.6667, 0.6667, 0.1284], ["N", 0.8333, 1.0, 0.1284], ["N", 0.6667, 0.1667, 0.1284], ["N", 0.8333, 0.5, 0.1284], ["N", 0.0, 0.8333, 0.1284], ["N", 1.0, 0.3333, 0.1284], ["Ga", 0.1667, 0.6667, 0.1715], ["Ga", 0.3333, 1.0, 0.1715], ["Ga", 0.1667, 0.1667, 0.1715], ["Ga", 0.3333, 0.5, 0.1715], ["Ga", 0.5, 0.8333, 0.1715], ["Ga", 0.5, 0.3333, 0.1715], ["Ga", 0.6667, 0.6667, 0.1715], ["Ga", 0.8333, 1.0, 0.1715], ["Ga", 0.6667, 0.1667, 0.1715], ["Ga", 0.8333, 0.5, 0.1715], ["Ga", 0.0, 0.8333, 0.1715], ["Ga", 1.0, 0.3333, 0.1715], ["N", 0.0, 0.5, 0.1855], ["N", 0.1667, 0.8333, 0.1855], ["N", 0.0, 0.0, 0.1855], ["N", 0.1667, 0.3333, 0.1855], ["N", 0.3333, 0.6667, 0.1855], ["N", 0.3333, 0.1667, 0.1855], ["N", 0.5, 0.5, 0.1855], ["N", 0.6667, 0.8333, 0.1855], ["N", 0.5, 0.0, 0.1855], ["N", 0.6667, 0.3333, 0.1855], ["N", 0.8333, 0.6667, 0.1855], ["N", 0.8333, 0.1667, 0.1855], ["Ga", 0.0, 0.5, 0.2286], ["Ga", 0.1667, 0.8333, 0.2286], ["Ga", 0.0, 0.0, 0.2286], ["Ga", 0.1667, 0.3333, 0.2286], ["Ga", 0.3333, 0.6667, 0.2286], ["Ga", 0.3333, 0.1667, 0.2286], ["Ga", 0.5, 0.5, 0.2286], ["Ga", 0.6667, 0.8333, 0.2286], ["Ga", 0.5, 0.0, 0.2286], ["Ga", 0.6667, 0.3333, 0.2286], ["Ga", 0.8333, 0.6667, 0.2286], ["Ga", 0.8333, 0.1667, 0.2286], ["N", 0.1667, 0.6667, 0.2427], ["N", 0.3333, 1.0, 0.2427], ["N", 0.1667, 0.1667, 0.2427], ["N", 0.3333, 0.5, 0.2427], ["N", 0.5, 0.8333, 0.2427], ["N", 0.5, 0.3333, 0.2427], ["N", 0.6667, 0.6667, 0.2427], ["N", 0.8333, 1.0, 0.2427], ["N", 0.6667, 0.1667, 0.2427], ["N", 0.8333, 0.5, 0.2427], ["N", 0.0, 0.8333, 0.2427], ["N", 1.0, 0.3333, 0.2427], ["H", 0.3333, 1.0, 0.2651], ["H", 0.1667, 0.1667, 0.2651], ["H", 0.3333, 0.5, 0.2651], ["H", 0.5, 0.8333, 0.2651], ["H", 0.6667, 0.6667, 0.2651], ["H", 0.6667, 0.1667, 0.2651], ["H", 0.8333, 0.5, 0.2651], ["H", 0.0, 0.8333, 0.2651], ["H", 1.0, 0.3333, 0.2651], ["O", 0.0978, 0.1128, 0.8155], ["O", 0.8356, 0.364, 0.7027], ["Hf", 0.8045, 0.5472, 0.8566], ["O", 0.723, 0.5123, 0.897], ["O", 0.0075, 0.6583, 0.7], ["Hf", 0.6683, 0.305, 0.7311], ["Hf", 0.2426, 0.5284, 0.7871], ["O", 0.0853, 0.3135, 0.7919], ["O", 0.4058, 0.9401, 0.7648], ["O", 0.3092, 0.8269, 0.71], ["Hf", 0.6921, 0.7754, 0.8861], ["O", 0.6352, 0.6794, 0.7678], ["O", 0.0627, 0.9686, 0.8624], ["O", 0.8429, 0.2269, 0.9062], ["Hf", 0.9682, 0.3077, 0.6852], ["Hf", 0.4624, 0.1734, 0.8621], ["Al", 0.9858, 0.8301, 0.9346], ["Hf", 0.5177, 0.412, 0.6878], ["O", 0.1301, 0.2699, 0.9614], ["O", 0.0412, 0.0167, 0.6605], ["O", 0.3118, 0.6437, 0.6528], ["O", 0.4672, 0.1551, 0.9067], ["O", 0.3309, 0.9635, 0.8612], ["O", 0.6628, 0.3755, 0.9597], ["O", 0.8697, 0.7888, 0.7215], ["O", 0.1908, 0.3845, 0.8559], ["Al", 0.8411, 0.5157, 0.6807], ["O", 0.8999, 0.7479, 0.7883], ["Hf", 0.4592, 0.8807, 0.8767], ["O", 0.8305, 0.088, 0.7651], ["O", 0.4099, 0.5984, 0.8106], ["O", 0.1683, 0.8887, 0.8013], ["Hf", 0.9962, 0.8326, 0.6896], ["O", 0.643, 0.4104, 0.7651], ["Hf", 0.6189, 0.9942, 0.7581], ["O", 0.1891, 0.8334, 0.6576], ["O", 0.5973, 0.0771, 0.8657], ["O", 0.8505, 0.6817, 0.9584], ["O", 0.8153, 0.1694, 0.657], ["O", 0.3405, 0.1526, 0.7711], ["O", 0.913, 0.5566, 0.7581], ["Hf", 0.1302, 0.1885, 0.8657], ["O", 0.8303, 0.9269, 0.8154], ["Hf", 0.1415, 0.85, 0.8782], ["Al", 0.299, 0.4873, 0.6677], ["Al", 0.5034, 0.6731, 0.9459], ["O", 0.3433, 0.661, 0.9576], ["O", 0.3325, 0.8503, 0.9148], ["O", 0.8589, 0.8229, 0.9087], ["O", 0.3238, 0.2311, 0.8616], ["Hf", 0.3602, 0.0255, 0.9364], ["O", 0.4712, 0.5422, 0.7124], ["O", 0.865, 0.6791, 0.6593], ["Hf", 0.7947, 0.232, 0.8645], ["Hf", 0.613, 0.7476, 0.8132], ["O", 0.5891, 0.8927, 0.7943], ["O", 0.3812, 0.6681, 0.7512], ["O", 0.6719, 0.4022, 0.6584], ["O", 0.1617, 0.9807, 0.9174], ["Hf", 0.1698, 0.6607, 0.9335], ["O", 0.1367, 0.3414, 0.6546], ["O", 0.0298, 0.4855, 0.9596], ["O", 0.2532, 0.7142, 0.8692], ["O", 0.1129, 0.5507, 0.8176], ["Hf", 0.1797, 0.6748, 0.6814], ["Hf", 0.6674, 0.3051, 0.8022], ["Al", 0.2579, 0.4137, 0.723], ["Hf", 0.9964, 0.8968, 0.8205], ["O", 0.5834, 0.0799, 0.7142], ["O", 0.0103, 0.9754, 0.9596], ["O", 0.8646, 0.0991, 0.7038], ["O", 0.3516, 0.1655, 0.6583], ["O", 0.2982, 0.4039, 0.7594], ["O", 0.0374, 0.7115, 0.9123], ["O", 0.9221, 0.4474, 0.866], ["Hf", 0.1278, 0.5166, 0.861], ["O", 0.8226, 0.1387, 0.9589], ["O", 0.5205, 0.5366, 0.9627], ["O", 0.5629, 0.8003, 0.8547], ["O", 0.5595, 0.6317, 0.913], ["O", 0.0717, 0.0879, 0.7495], ["O", 0.6672, 0.1947, 0.7658], ["Hf", 0.6785, 0.5304, 0.937], ["O", 0.6388, 0.8357, 0.9613], ["O", 0.1955, 0.0031, 0.7018], ["O", 0.6127, 0.8621, 0.7236], ["O", 0.2827, 0.3095, 0.6951], ["Al", 0.6657, 0.996, 0.943], ["O", 0.1724, 0.6593, 0.7682], ["Hf", 0.7872, 0.6329, 0.753], ["O", 0.064, 0.3068, 0.7242], ["Al", 0.1455, 0.1281, 0.9411], ["O", 0.9239, 0.1569, 0.8536], ["O", 0.9996, 0.7234, 0.8455], ["O", 0.4841, 0.2374, 0.709], ["Al", 0.9544, 0.1347, 0.7374], ["O", 0.0939, 0.1956, 0.9099], ["O", 0.5231, 0.0156, 0.9591], ["Al", 0.5362, 0.6852, 0.7377], ["Hf", 0.6735, 0.9904, 0.6849], ["O", 0.2172, 0.5199, 0.6989], ["O", 0.4762, 0.1375, 0.8156], ["O", 0.1769, 0.8195, 0.9613], ["Al", 0.2017, 0.138, 0.6793], ["O", 0.1265, 0.4885, 0.9088], ["O", 0.9901, 0.4954, 0.6585], ["O", 0.8221, 0.5012, 0.8133], ["O", 0.3042, 0.1519, 0.9602], ["Al", 0.3104, 0.7781, 0.7475], ["Hf", 0.9122, 0.1428, 0.808], ["Hf", 0.0181, 0.6474, 0.7948], ["O", 0.616, 0.907, 0.9082], ["Al", 0.3421, 0.0191, 0.7906], ["O", 0.6557, 0.3344, 0.85], ["Hf", 0.2066, 0.2099, 0.7774], ["Hf", 0.3956, 0.0338, 0.6921], ["O", 0.7077, 0.5029, 0.7098], ["Hf", 0.0042, 0.3082, 0.9321], ["O", 0.6687, 0.8527, 0.6581], ["O", 0.7926, 0.229, 0.8171], ["O", 0.4482, 0.484, 0.6538], ["O", 0.7188, 0.6805, 0.8485], ["O", 0.506, 0.0019, 0.6598]]}, "definitions": "The barrier for holes is the channel's valence edge less the insulator's, and that for electrons is the insulator's conduction edge less the channel's. By our own rule, the glass's valence edge passes over one filled level for every 20 anions, which in oxides usually puts it 0.2 to 0.7 eV under the highest, and with nitrogen can put it further. Its conduction edge passes over up to as many empty levels that are spread over fewer than ten atoms.", "notes_on_the_results": {"known_limit": "Against 12 measured cases on GaN and SiC, ten of this method's conduction edges were within about 0.8 eV, as often high as low. MgO's was about 3 eV too low, and that of an oxide of Al and Ti 1.5 eV too high. So a change in the barrier for electrons between insulators was no better than predicting none. "}, "run_times": ["r²SCAN and HSE06 on the channel's crystal (4 atoms): 11 s on 16 vCPUs (Intel Xeon).", "melt, quench and vibrations of the glass with PET-MAD, 6 runs (114 atoms): 2,317 to 2,909 s each on 4 vCPUs (AMD EPYC).", "r²SCAN relaxation of the glass in the DFT code, 6 runs (114 atoms): 196 to 564 s each on 16 vCPUs (AMD EPYC, Intel Xeon).", "levels of the glass in the DFT code, once with HSE06 and twice with dielectric-dependent PBE0, 6 runs (114 atoms): 466 to 752 s each on 16 vCPUs (AMD EPYC).", "melt and quench of the insulator on the channel with PET-MAD, 10 runs (291 atoms): 1,087 to 5,585 s each on 16 vCPUs (AMD EPYC, Intel Xeon).", "r²SCAN relaxation of the stack in the DFT code, 10 runs (381 atoms): 429 to 1,017 s each on 16 vCPUs (AMD EPYC, Intel Xeon)."]}